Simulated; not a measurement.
{"material": "amorphous Zr₀.₆Ba₀.₄O₁.₁₆N₀.₂₉ on GaN", "family": "amorphous insulators on GaN and silicon carbide", "design": {"channel": "GaN", "host": "Zr", "guest": "Ba", "share": 0.4, "nitrogen": 0.2}, "what": "one cell of amorphous Zr₀.₆Ba₀.₄O₁.₁₆N₀.₂₉", "formula": "Ba16Zr24N12O46", "method": "Quenched from the melt with the learned potential PET-MAD, which also gave the vibrations, and relaxed with its cell in r²SCAN (our DFT code). The gap with vibrations is from one snapshot, so its difference from the gap at rest is noisy. A gap is at Γ. It passes over one filled level for every 20 anions, and up to as many empty ones that are spread over fewer than ten atoms. The optical permittivity is from r²SCAN in VASP.", "check_against_measurements": {"summary": "Barriers for holes were compared with 18 photoemission values from three groups, mostly of simple oxides on GaN. A change of insulator within one group's values was 0.63 eV off, against 1.03 eV for predicting no change, but among the metal oxides alone it was hardly better than predicting no change. Barriers for electrons failed the same check (1.6 eV off, no better than no change), and oxynitrides, the interface's own dipole and the other properties are unchecked.", "properties": {"barrier for holes": {"bar": "missed, with an error in a change of 0.63 eV, where 0.5 was allowed and predicting no change gives 1.03", "least_change_taken_as_resolved": "0.65 eV"}}, "failed": {"barrier for electrons": "an error in a change of 1.63 eV, against a bar of 0.50 and 1.60 for predicting no change"}}, "known_limit": "Against 12 measured cases on GaN and SiC, ten of this method's conduction edges were within about 0.8 eV, as often high as low. MgO's was about 3 eV too low, and that of an oxide of Al and Ti 1.5 eV too high. So a change in the barrier for electrons between insulators was no better than predicting none.", "caveats": ["By our own rule, a cell is partly crystallised if its cations' strongest Bragg peak is over half a perfect crystal's. Glassy ones have 0.15 to 0.4 of it, and some lie between.", "The hybrid's gaps of these glasses can miss those of real films by about 2 eV either way. Silica's is 9.9 eV against a measured 8.9 (Afanas'ev and Stesmans, 2000), and MgO's barriers on GaN are 2.3 eV for holes and 0.1 for electrons, against a measured 1.2 and 2.8 (Supardan and colleagues, 2019)."], "quench_ps": 13.8, "partly_crystallised": false, "density_g_cm3": 4.953, "optical_permittivity_zz": 4.028, "gap_ev": {"r2scan": 3.076, "hse06": 3.846, "dielectric_dependent_pbe0": 4.566, "dielectric_dependent_pbe0_with_vibrations": 4.298}, "cations": {"Ba": {"anions_around": 5.438, "median_bond_angstrom": 2.726}, "Zr": {"anions_around": 5.542, "median_bond_angstrom": 2.122}}, "largest_force_left_ev_angstrom": 0.039, "structure_from_learned_potential": {"lattice_angstrom": [[12.145, 0.0, 0.0], [0.0, 12.145, 0.0], [0.0, 0.0, 12.145]], "sites_fractional": [["O", 0.8012, 0.6858, 0.8587], ["Zr", 0.3745, 0.8968, 0.671], ["N", 0.1974, 0.9597, 0.0611], ["O", 0.0591, 0.4308, 0.9092], ["Zr", 0.6663, 0.2026, 0.3003], ["Zr", 0.0609, 0.6079, 0.3211], ["N", 0.6327, 0.0871, 0.147], ["Zr", 0.5479, 0.3687, 0.5668], ["O", 0.802, 0.3186, 0.9364], ["O", 0.6344, 0.4394, 0.6875], ["Ba", 0.9708, 0.1746, 0.3175], ["O", 0.6619, 0.5153, 0.268], ["Zr", 0.6749, 0.6903, 0.2675], ["O", 0.0867, 0.5053, 0.1731], ["N", 0.505, 0.2266, 0.6591], ["Ba", 0.5896, 0.6636, 0.7259], ["Ba", 0.8164, 0.891, 0.4504], ["Zr", 0.0753, 0.8728, 0.3192], ["N", 0.5095, 0.279, 0.2537], ["Ba", 0.4095, 0.6481, 0.0865], ["O", 0.7856, 0.0839, 0.3243], ["O", 0.9325, 0.52, 0.6473], ["Zr", 0.597, 0.9644, 0.9646], ["Ba", 0.4935, 0.9134, 0.3233], ["N", 0.5256, 0.9287, 0.6077], ["O", 0.3727, 0.101, 0.5185], ["O", 0.2861, 0.852, 0.8227], ["O", 0.0113, 0.0885, 0.908], ["O", 0.9675, 0.961, 0.2232], ["Zr", 0.1324, 0.532, 0.0125], ["Zr", 0.3341, 0.9487, 0.9543], ["N", 0.2341, 0.1766, 0.3481], ["Ba", 0.2444, 0.3846, 0.2376], ["N", 0.7048, 0.0849, 0.8964], ["N", 0.1177, 0.7447, 0.2163], ["N", 0.217, 0.6815, 0.9728], ["O", 0.2696, 0.4415, 0.0259], ["O", 0.4112, 0.3399, 0.4541], ["O", 0.2455, 0.9187, 0.573], ["Zr", 0.3335, 0.182, 0.6773], ["Zr", 0.8437, 0.748, 0.0009], ["Ba", 0.8546, 0.4717, 0.153], ["Ba", 0.127, 0.4486, 0.6236], ["O", 0.0124, 0.7539, 0.4163], ["O", 0.7003, 0.8661, 0.269], ["N", 0.7173, 0.0645, 0.6158], ["Zr", 0.2028, 0.0545, 0.4726], ["O", 0.4248, 0.5953, 0.8587], ["Zr", 0.7671, 0.9859, 0.1775], ["Zr", 0.2898, 0.6799, 0.8103], ["O", 0.769, 0.2793, 0.1922], ["O", 0.095, 0.1594, 0.1497], ["O", 0.744, 0.697, 0.4085], ["O", 0.5127, 0.7176, 0.2732], ["O", 0.2837, 0.3119, 0.7604], ["O", 0.3865, 0.7314, 0.6668], ["O", 0.1748, 0.1515, 0.6105], ["Zr", 0.4054, 0.1946, 0.3754], ["Ba", 0.7356, 0.2364, 0.742], ["O", 0.587, 0.8786, 0.8255], ["O", 0.9886, 0.6496, 0.0168], ["O", 0.3112, 0.2061, 0.0968], ["Ba", 0.9501, 0.7199, 0.6833], ["O", 0.5588, 0.1062, 0.3994], ["O", 0.5728, 0.2768, 0.0118], ["Zr", 0.7005, 0.9255, 0.7063], ["O", 0.8714, 0.9372, 0.7646], ["Ba", 0.1667, 0.2571, 0.9383], ["Zr", 0.5613, 0.0855, 0.5655], ["O", 0.2258, 0.9502, 0.3236], ["Zr", 0.7299, 0.2124, 0.0319], ["O", 0.4519, 0.0674, 0.9749], ["O", 0.9311, 0.5126, 0.3409], ["O", 0.4487, 0.8572, 0.0181], ["Zr", 0.1057, 0.7802, 0.0533], ["N", 0.7438, 0.8953, 0.0237], ["Ba", 0.4449, 0.3896, 0.8772], ["O", 0.8638, 0.0942, 0.0726], ["Zr", 0.4786, 0.1794, 0.1097], ["O", 0.4071, 0.0746, 0.2347], ["O", 0.5289, 0.5188, 0.4822], ["O", 0.3219, 0.0513, 0.7777], ["O", 0.1765, 0.543, 0.4129], ["O", 0.6517, 0.3207, 0.443], ["Zr", 0.8519, 0.9978, 0.916], ["Ba", 0.0925, 0.9949, 0.7331], ["Zr", 0.5275, 0.4408, 0.3252], ["Ba", 0.7856, 0.5163, 0.4876], ["O", 0.4006, 0.5159, 0.2657], ["Ba", 0.8724, 0.4883, 0.8425], ["O", 0.7499, 0.7924, 0.6305], ["O", 0.7713, 0.6683, 0.1274], ["O", 0.1699, 0.6209, 0.7217], ["Zr", 0.2444, 0.085, 0.2011], ["Ba", 0.3616, 0.6448, 0.4444], ["O", 0.0443, 0.0078, 0.4464], ["Zr", 0.033, 0.0269, 0.0649], ["N", 0.97, 0.8769, 0.9952]]}, "structure_after_r2scan": {"lattice_angstrom": [[12.003, 0.127, 0.248], [0.127, 12.436, -0.326], [0.248, -0.326, 11.898]], "sites_fractional": [["O", 0.8076, 0.6797, 0.852], ["Zr", 0.404, 0.8987, 0.678], ["N", 0.1957, 0.9571, 0.066], ["O", 0.0606, 0.4346, 0.8969], ["Zr", 0.6629, 0.2121, 0.2988], ["Zr", 0.0574, 0.6126, 0.3188], ["N", 0.6277, 0.0875, 0.1344], ["Zr", 0.5466, 0.3731, 0.5732], ["O", 0.8177, 0.3028, 0.9339], ["O", 0.6367, 0.439, 0.6939], ["Ba", 0.9697, 0.1567, 0.3483], ["O", 0.6538, 0.5217, 0.2705], ["Zr", 0.6625, 0.6954, 0.2686], ["O", 0.0812, 0.5044, 0.1693], ["N", 0.5095, 0.2313, 0.6595], ["Ba", 0.6071, 0.6663, 0.7378], ["Ba", 0.8112, 0.8899, 0.4448], ["Zr", 0.085, 0.8715, 0.3223], ["N", 0.5061, 0.2859, 0.2539], ["Ba", 0.3925, 0.6589, 0.1009], ["O", 0.778, 0.0886, 0.3164], ["O", 0.9347, 0.5196, 0.6423], ["Zr", 0.5936, 0.9654, 0.9622], ["Ba", 0.4706, 0.9182, 0.3357], ["N", 0.5408, 0.9456, 0.5909], ["O", 0.3775, 0.1097, 0.5162], ["O", 0.2832, 0.8484, 0.8201], ["O", 0.0164, 0.0727, 0.9098], ["O", 0.974, 0.9554, 0.2339], ["Zr", 0.1316, 0.5316, 0.007], ["Zr", 0.3346, 0.9452, 0.953], ["N", 0.2252, 0.1768, 0.3609], ["Ba", 0.2396, 0.3889, 0.2379], ["N", 0.7071, 0.0636, 0.8755], ["N", 0.1307, 0.7412, 0.2142], ["N", 0.2113, 0.6748, 0.9581], ["O", 0.2715, 0.4466, 0.0262], ["O", 0.4054, 0.3488, 0.4639], ["O", 0.2812, 0.916, 0.5653], ["Zr", 0.3392, 0.1739, 0.6894], ["Zr", 0.8401, 0.7443, 0.0003], ["Ba", 0.8485, 0.4728, 0.1504], ["Ba", 0.1325, 0.4423, 0.6161], ["O", 0.0143, 0.7603, 0.4201], ["O", 0.6889, 0.8674, 0.2662], ["N", 0.7287, 0.0719, 0.6072], ["Zr", 0.213, 0.0502, 0.48], ["O", 0.4365, 0.6014, 0.8633], ["Zr", 0.7536, 0.9852, 0.1748], ["Zr", 0.3075, 0.6791, 0.8027], ["O", 0.7647, 0.2811, 0.1833], ["O", 0.0833, 0.1529, 0.1611], ["O", 0.7347, 0.7035, 0.4087], ["O", 0.4993, 0.7236, 0.2837], ["O", 0.2859, 0.2997, 0.7802], ["O", 0.4176, 0.7373, 0.6689], ["O", 0.1799, 0.1388, 0.6303], ["Zr", 0.3989, 0.2042, 0.3789], ["Ba", 0.7294, 0.238, 0.7448], ["O", 0.5558, 0.8933, 0.81], ["O", 0.9861, 0.6503, 0.025], ["O", 0.3021, 0.209, 0.1003], ["Ba", 0.9379, 0.7261, 0.6699], ["O", 0.5562, 0.115, 0.3881], ["O", 0.5771, 0.2678, 0.0015], ["Zr", 0.6942, 0.9437, 0.7042], ["O", 0.8839, 0.9297, 0.75], ["Ba", 0.1482, 0.2538, 0.9449], ["Zr", 0.5734, 0.0973, 0.5543], ["O", 0.2346, 0.9533, 0.321], ["Zr", 0.7357, 0.2065, 0.0293], ["O", 0.4482, 0.0647, 0.9779], ["O", 0.9187, 0.5341, 0.3356], ["O", 0.4459, 0.8569, 0.0202], ["Zr", 0.1036, 0.776, 0.05], ["N", 0.739, 0.8899, 0.0143], ["Ba", 0.4425, 0.3958, 0.8844], ["O", 0.8575, 0.0824, 0.0702], ["Zr", 0.4748, 0.1824, 0.1055], ["O", 0.4046, 0.0846, 0.2333], ["O", 0.5275, 0.5191, 0.4938], ["O", 0.3356, 0.0427, 0.7815], ["O", 0.1635, 0.5414, 0.412], ["O", 0.6568, 0.3218, 0.4443], ["Zr", 0.8585, 0.9846, 0.9072], ["Ba", 0.1079, 0.9733, 0.7325], ["Zr", 0.5198, 0.4475, 0.3303], ["Ba", 0.7747, 0.5258, 0.4858], ["O", 0.3939, 0.5193, 0.2729], ["Ba", 0.8685, 0.4812, 0.8339], ["O", 0.7447, 0.8014, 0.636], ["O", 0.7555, 0.6647, 0.1185], ["O", 0.2271, 0.6025, 0.6847], ["Zr", 0.2406, 0.0886, 0.2035], ["Ba", 0.3453, 0.6465, 0.4753], ["O", 0.0543, 0.9985, 0.4632], ["Zr", 0.03, 0.0203, 0.07], ["N", 0.9687, 0.8695, 0.9933]]}, "run_times": ["r²SCAN and HSE06 on the channel's crystal in our DFT code (4 atoms): 11 s on 16 vCPUs (Intel Xeon).", "melt, quench and vibrations of the glass with PET-MAD, 6 runs (98 atoms): 1,295 to 1,901 s each on 4 vCPUs (AMD EPYC).", "r²SCAN relaxation of the glass in our DFT code, 6 runs (98 atoms): 271 to 665 s each on 16 vCPUs (Intel Xeon).", "levels of the glass in our DFT code, once with HSE06 and twice with dielectric-dependent PBE0, 6 runs (98 atoms): 406 to 745 s each on 16 vCPUs (Intel Xeon).", "melt and quench of the insulator on the channel with PET-MAD, 10 runs (279 atoms): 541 to 3,741 s each on 16 vCPUs (AMD EPYC, Intel Xeon).", "r²SCAN relaxation of the stack in our DFT code, 10 runs (369 atoms): 505 to 1,598 s each on 16 vCPUs (Intel Xeon)."]}